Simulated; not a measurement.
{"formula": "BaZn2As2", "space_group": "Pnma", "property": "the band gap in LAK, TASK, mTASK or HLE17, semilocal stand-ins for a hybrid", "method": {"name": "a meta-GGA made for gaps, starting from the crystal as relaxed in r²SCAN", "program": "VASP 6.6.1", "settings": {"functional": "HLE17"}, "run_in": "HLE17", "in_general": "Each meta-GGA is self-consistent on the ground state's structure and magnetic order, without spin–orbit coupling. Against measured gaps, our mean signed errors for s–p semiconductors and for insulators over 4.5 eV were: TASK +0.1 and −0.5 eV, mTASK +0.4 and +0.5, LAK −0.2 and −2.4, HLE17 −0.3 and −1.7, and r²SCAN −0.6 and −2.5. All were low for oxides with empty d shells, and TASK averaged −0.7 in oxides and fluorides. VASP gives the levels, and our own scripts find the band edges. Any check in GPAW calls Libxc through a wrapper of our own for LAK and HLE17, and makes some of its PAW files afresh.", "caveats": ["HLE17's authors scaled its exchange and correlation empirically, partly to match semiconductors' measured band gaps, and this crystal may have been among those used."]}, "structure": {"cell": {"a": 10.032, "b": 4.246, "c": 10.874}, "sites": [["Ba", "4c", 0.247, 0.25, 0.3262], ["Zn", "4c", 0.048, 0.25, 0.6172], ["Zn", "4c", 0.099, 0.25, 0.0505], ["As", "4c", 0.3504, 0.25, 0.0399], ["As", "4c", 0.4788, 0.25, 0.6595]], "relaxed_in": "r²SCAN", "starting_structure": "a measured one from the Crystallography Open Database"}, "values": {"band_gap_in_HLE17_in_eV": 0.89, "excess_of_the_least_direct_gap_over_the_band_gap_in_HLE17_in_eV": 0}, "notes_on_the_results": {"notes": ["Band gap in HLE17, by VASP, on the structure that r²SCAN gave: 0.89 eV, direct, at Γ.", "Band gap in r²SCAN itself, by our DFT code in the ground state: 0.54 eV, direct, at Γ."]}, "run_times": {"this_calculation": ["VASP, HLE17 ground state and band-edge search (20 atoms, 40 k-points): 16 min on 16 vCPUs (AMD EPYC)."]}}